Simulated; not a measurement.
{"material": "Ni(001) on Hf-ended SrHfO₃(101) (orthorhombic perovskite structure)", "family": "metal films on oxides and halides", "design": {"metal": "Ni(001)", "substrate": "SrHfO3(101):Hf"}, "interface": "Ni(001) on Hf-ended SrHfO₃(101) (orthorhombic perovskite structure)", "metal_structure": "fcc", "model": "A clean film on a clean face, at 0 K. It is strained to a common cell with at least six of its atoms to a layer, and never to a smaller one or a multiple of that, even where the two lattices match, so it usually meets the face at many different sites. The work of adhesion is the work to part them, or twice the metal's surface energy if that is less. The contact angle follows from it by the Young–Dupré equation.", "method": "r²SCAN+rVV10 with PAW at 450 eV, in the DFT code. The learned potential PET-MAD searched for the face's reconstruction and the film's placing, and DFT relaxed the lowest that it found, with the ceramic's lower half held and the film's outer layers rigid. There is no dipole correction. Each material's crystal and surface energy, and an insulator's band edges, were calculated once beforehand, and aren't among this design's timed runs.", "check_against_measurements": {"summary": "The work of adhesion was compared with published wetting, mostly read at second hand (Harding 1970, Ogino 1973, Li 1992, Gladkikh 2015, and others). Nearly all is of liquid drops, whose works were divided by 0.78, the median ratio of the liquids' measured tensions to the calculated surface energies. On 46 pairs, changes were 0.73 J/m² off, against 0.84 for predicting none, but changes of substrate alone were no better than predicting none, and Fe, Co and Ni on silica came out about 1 J/m² too low. So the least change is supported only for a change of metal. A single contact angle, fitted to all pairs, does better, at 0.60. Pairs that reacted in the laboratory were left out, though some are allowed here, such as Ti on MgO. The angle was not scored, and the height and the barrier are unchecked. Three pairs that were found later, on Y₂O₃ and BaTiO₃, were missed by 0.4 to 0.6 J/m², and leave those figures nearly as they are. Only 16 of the listed crystals were compared, so the rest are unchecked, as are films of Sb, Bi and compounds.", "properties": {"work of adhesion": {"bar": "missed, with an error in a change of 0.73 J/m² where at most 0.45 was allowed, and 73% of signs right where 80% were needed", "least_change_taken_as_resolved": "0.8 J/m²"}}, "failed": {"a work of adhesion's change between two substrates": "an error in a change of 0.68 J/m², against a bar of 0.45 and 0.60 for predicting no change"}}, "known_limit": "The work to part is the strained film's, while the metal's surface energy is the unstrained one. The contact angle, the cap on the work of adhesion and any interface energy therefore mix the two, and may be biased where the strain changes the film's area by over 5%, as it does in this cell. The size of that bias wasn't calculated.", "warnings": ["This face's ending names its highest atoms, or an ionic crystal's highest cation, which needn't make up its whole outer plane.", "The pair was screened for reactions by a potential with no spin, which can miss this metal's."], "work_of_adhesion_J_per_m2": 2.12, "work_to_part_J_per_m2": 2.12, "work_to_part_before_sides_relax_J_per_m2": 2.84, "work_to_part_by_PET_MAD_J_per_m2": 1.53, "contact_angle_degrees": 106, "metal_surface_energy_J_per_m2": 2.91, "ceramic_surface_energy_mean_of_both_faces_J_per_m2": 1.5, "first_layer_above_highest_ceramic_atom_angstrom": 2.02, "first_layer_to_nearest_ceramic_atom": {"Ni–O": {"least_angstrom": 1.97, "mean_angstrom": 2.26}, "Ni–Hf": {"least_angstrom": 2.49, "mean_angstrom": 2.72}, "Ni–Sr": {"least_angstrom": 4.13, "mean_angstrom": 4.42}}, "in_the_top_angstrom_of_a_cell_of_the_bare_face": "8 O and 4 Hf", "area_angstrom2": 66.4, "film_principal_strains": [0.0523, 0.0501], "angle_as_laid_between_film_shortest_in_plane_bond_and_face_shortest_repeat_degrees": 18.4, "k_mesh": [3, 3, 1], "electron_barrier_with_HSE06_edges_eV": 2.29, "ceramic_HSE06_gap_on_its_mesh_eV": 5.88, "barrier_range_over_the_middle_atoms_eV": 0.23, "barrier_definition": "The bulk's HSE06 conduction edge, lined up on the electrostatic potential at the slab's middle atoms, less the slab's r²SCAN+rVV10 Fermi level. The range is the span of those atoms' line-ups. That span is between single sites of a thin, relaxed slab, and isn't the mean's error. In 173 test designs the innermost atoms alone moved the mean by at most about 0.25 eV.", "bulk_HSE06_and_r2SCAN_edges_seconds_on_16_CPUs": 79, "crystals": ["SrHfO₃ is indexed in Pnma, with a = 5.781 Å, b = 8.139 Å, c = 5.754 Å, as DFT relaxed it. It started from the Materials Project's entry mp-3378, which PET-MAD relaxed first."], "structure_relaxed_by_PET_MAD": {"cell_angstrom": [[0.0, -8.139, 0.0], [8.156, 0.0, 0.0], [0.0, 0.0, 28.196]], "elements": ["O", "O", "O", "O", "Hf", "Hf", "Hf", "Hf", "O", "O", "O", "O", "Sr", "Sr", "O", "O", "O", "O", "Sr", "Sr", "O", "O", "O", "O", "Hf", "Hf", "Hf", "Hf", "O", "O", "O", "O", "Sr", "Sr", "O", "O", "O", "O", "Sr", "Sr", "O", "O", "O", "O", "Hf", "Hf", "Hf", "Hf", "O", "O", "O", "O", "Sr", "Sr", "O", "O", "O", "O", "Sr", "Sr", "Ni", "Ni", "Ni", "Ni", "Ni", "Ni", "Ni", "Ni", "Ni", "Ni", "Ni", "Ni", "Ni", "Ni", "Ni", "Ni", "Ni", "Ni", "Ni", "Ni", "Ni", "Ni", "Ni", "Ni", "Ni", "Ni", "Ni", "Ni", "Ni", "Ni", "Ni", "Ni", "Ni", "Ni", "Ni", "Ni", "Ni", "Ni", "Ni", "Ni"], "positions_angstrom": [[2.623, -2.036, 15.786], [4.13, -4.577, 15.781], [4.131, -7.633, 15.785], [6.674, -6.104, 15.79], [2.099, -0.01, 15.761], [6.156, -8.13, 15.737], [6.163, -4.063, 15.75], [2.111, -4.053, 15.742], [5.689, -2.029, 15.648], [0.048, -0.466, 15.645], [0.06, -3.605, 15.648], [1.649, -6.1, 15.638], [4.134, -6.102, 13.743], [-0.003, -6.1, 13.737], [2.218, -3.893, 13.703], [2.221, -0.18, 13.711], [6.01, -7.942, 13.709], [6.014, -4.269, 13.714], [0.15, -2.034, 13.647], [4.147, -2.03, 13.635], [6.432, -2.034, 11.975], [0.047, -4.406, 11.844], [0.048, -7.803, 11.847], [2.456, -6.104, 11.842], [6.178, -0.021, 11.623], [2.079, 0.009, 11.622], [2.079, -4.078, 11.62], [6.178, -4.048, 11.623], [1.736, -2.034, 11.465], [4.124, -0.322, 11.451], [4.125, -3.748, 11.45], [5.891, -6.104, 11.377], [8.139, -6.105, 9.743], [4.013, -6.105, 9.701], [6.409, -3.755, 9.592], [6.409, -0.316, 9.592], [1.866, -7.838, 9.585], [1.866, -4.372, 9.586], [4.247, -2.035, 9.549], [0.141, -2.035, 9.475], [2.399, -2.035, 7.832], [4.136, -4.447, 7.738], [4.136, -7.763, 7.739], [6.572, -6.105, 7.79], [2.1, -8.119, 7.498], [2.1, -4.092, 7.498], [6.171, -0.013, 7.513], [6.171, -4.058, 7.513], [5.749, -2.035, 7.35], [0.062, -0.373, 7.348], [0.062, -3.698, 7.348], [1.788, -6.105, 7.154], [4.154, -6.105, 5.717], [7.92, -6.105, 5.688], [2.281, -3.724, 5.5], [2.281, -0.348, 5.5], [6.045, -7.808, 5.519], [6.045, -4.402, 5.519], [0.37, -2.035, 5.574], [4.061, -2.036, 5.59], [4.401, -7.37, 17.678], [3.874, -4.834, 17.676], [2.871, -2.298, 17.677], [2.105, -8.147, 18.224], [6.968, -6.366, 17.671], [6.179, -4.083, 18.223], [5.437, -1.791, 17.624], [1.342, -5.858, 17.617], [8.458, -3.309, 17.614], [7.969, -8.893, 17.612], [3.858, -8.996, 19.39], [2.943, -6.391, 19.39], [2.091, -4.07, 19.234], [1.227, -1.751, 19.379], [6.186, -8.149, 19.234], [5.321, -5.823, 19.394], [4.435, -3.214, 19.391], [8.509, -7.289, 19.383], [7.941, -4.919, 19.383], [7.034, -2.324, 19.377], [4.547, -7.328, 20.963], [3.731, -4.886, 20.963], [2.916, -2.444, 20.963], [2.1, -8.142, 20.963], [6.994, -6.514, 20.963], [6.178, -4.072, 20.963], [5.363, -1.63, 20.963], [1.284, -5.7, 20.963], [8.625, -3.258, 20.963], [7.81, -8.956, 20.963], [3.731, -8.956, 22.696], [2.916, -6.514, 22.696], [2.1, -4.072, 22.696], [1.284, -1.63, 22.696], [6.178, -8.142, 22.696], [5.363, -5.7, 22.696], [4.547, -3.258, 22.696], [8.625, -7.328, 22.696], [7.81, -4.886, 22.696], [6.994, -2.444, 22.696]]}, "structure_relaxed_by_DFT": {"cell_angstrom": [[0.0, -8.139, 0.0], [8.156, 0.0, 0.0], [0.0, 0.0, 28.196]], "elements": ["O", "O", "O", "O", "Hf", "Hf", "Hf", "Hf", "O", "O", "O", "O", "Sr", "Sr", "O", "O", "O", "O", "Sr", "Sr", "O", "O", "O", "O", "Hf", "Hf", "Hf", "Hf", "O", "O", "O", "O", "Sr", "Sr", "O", "O", "O", "O", "Sr", "Sr", "O", "O", "O", "O", "Hf", "Hf", "Hf", "Hf", "O", "O", "O", "O", "Sr", "Sr", "O", "O", "O", "O", "Sr", "Sr", "Ni", "Ni", "Ni", "Ni", "Ni", "Ni", "Ni", "Ni", "Ni", "Ni", "Ni", "Ni", "Ni", "Ni", "Ni", "Ni", "Ni", "Ni", "Ni", "Ni", "Ni", "Ni", "Ni", "Ni", "Ni", "Ni", "Ni", "Ni", "Ni", "Ni", "Ni", "Ni", "Ni", "Ni", "Ni", "Ni", "Ni", "Ni", "Ni", "Ni"], "positions_angstrom": [[2.611, -2.038, 15.752], [4.132, -4.555, 15.746], [4.143, -7.65, 15.748], [6.662, -6.109, 15.76], [2.111, -0.008, 15.758], [6.163, -8.125, 15.688], [6.168, -4.068, 15.749], [2.122, -4.047, 15.692], [5.723, -2.025, 15.614], [0.052, -0.44, 15.618], [0.07, -3.626, 15.615], [1.677, -6.094, 15.611], [4.146, -6.099, 13.732], [0.006, -6.097, 13.734], [2.224, -3.885, 13.677], [2.218, -0.178, 13.701], [6.018, -7.936, 13.682], [6.023, -4.267, 13.706], [0.156, -2.03, 13.649], [4.152, -2.029, 13.631], [6.454, -2.033, 11.955], [0.054, -4.414, 11.829], [0.054, -7.79, 11.831], [2.468, -6.102, 11.83], [6.185, -0.02, 11.612], [2.083, 0.012, 11.623], [2.084, -4.076, 11.607], [6.185, -4.047, 11.625], [1.744, -2.033, 11.455], [4.131, -0.322, 11.448], [4.132, -3.745, 11.447], [5.889, -6.102, 11.373], [8.139, -6.105, 9.743], [4.013, -6.105, 9.701], [6.409, -3.755, 9.592], [6.409, -0.316, 9.592], [1.866, -7.838, 9.585], [1.866, -4.372, 9.586], [4.247, -2.035, 9.549], [0.141, -2.035, 9.475], [2.399, -2.035, 7.832], [4.136, -4.447, 7.738], [4.136, -7.763, 7.739], [6.572, -6.105, 7.79], [2.1, -8.119, 7.498], [2.1, -4.092, 7.498], [6.171, -0.013, 7.513], [6.171, -4.058, 7.513], [5.749, -2.035, 7.35], [0.062, -0.373, 7.348], [0.062, -3.698, 7.348], [1.788, -6.105, 7.154], [4.154, -6.105, 5.717], [7.92, -6.105, 5.688], [2.281, -3.724, 5.5], [2.281, -0.348, 5.5], [6.045, -7.808, 5.519], [6.045, -4.402, 5.519], [0.37, -2.035, 5.574], [4.061, -2.036, 5.59], [4.396, -7.39, 17.693], [3.89, -4.831, 17.69], [2.865, -2.29, 17.692], [2.105, -8.147, 18.25], [6.954, -6.36, 17.69], [6.182, -4.08, 18.246], [5.439, -1.802, 17.641], [1.349, -5.872, 17.635], [8.45, -3.322, 17.629], [7.984, -8.896, 17.632], [3.864, -9.012, 19.406], [2.963, -6.392, 19.404], [2.094, -4.075, 19.265], [1.222, -1.756, 19.396], [6.188, -8.152, 19.267], [5.313, -5.822, 19.411], [4.439, -3.204, 19.406], [8.51, -7.278, 19.398], [7.943, -4.935, 19.398], [7.053, -2.326, 19.391], [4.551, -7.33, 21.03], [3.735, -4.889, 21.03], [2.919, -2.447, 21.03], [2.104, -8.144, 21.03], [6.998, -6.517, 21.03], [6.182, -4.075, 21.03], [5.366, -1.633, 21.03], [1.288, -5.703, 21.03], [8.629, -3.261, 21.03], [7.813, -8.958, 21.03], [3.735, -8.958, 22.763], [2.919, -6.517, 22.763], [2.104, -4.075, 22.763], [1.288, -1.633, 22.763], [6.182, -8.145, 22.763], [5.366, -5.703, 22.763], [4.551, -3.261, 22.763], [8.629, -7.331, 22.763], [7.813, -4.889, 22.763], [6.998, -2.447, 22.763]]}, "run_times": ["search of a film's placings with PET-MAD (100 atoms): 84 s on 16 vCPUs (Intel Xeon).", "r²SCAN+rVV10 relaxation of a slab, 6 runs (40 to 100 atoms): 59 to 5,072 s each on 16 vCPUs (AMD EPYC, Intel Xeon).", "r²SCAN+rVV10 levels of a slab (100 atoms): 690 s on 16 vCPUs (Intel Xeon)."]}